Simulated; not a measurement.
{"series": "A free film of a compound in the phase α (corundum, R-3c) with (0001) faces, 6 layers of cations thick, at its crystal's own lattice, bare", "what_changes": "the compound", "about": "These values are gathered from the members' own records, and the series may have further members that aren't given here. A pair of members is compared in the methods that have both. The methods disagree on it if two put it in opposite orders, each by more than any stated margin, and it's otherwise too close to tell if one is within that margin. Signs are counted likewise. A percentage is null where the mean size is within the margin. Agreement between methods doesn't show that they're right.", "quantities": [{"quantity": "the mean surface energy of its two faces, in J/m²", "methods_and_checks": ["Single points, in VASP unless another code is named, on r²SCAN+rVV10 structures that the learned potential PET-MAD searched, at 0 K with static nuclei. One-shot HSE06 is HSE06's energy and levels on r²SCAN+rVV10's orbitals, without self-consistency. r²SCAN+rVV10's bare surface energies, as means over Wulff shapes, against 17 measured on oxides, nearly all by calorimetry on powders: 28% off on average (our mark is 25%), and 7 are too large in size; the changes between them are 79% off (mark 50%), and 37 of 49 go the right way. This missed our marks. The measurements disagree too: monoclinic ZrO2 has 3.45 J/m² by its heat of solution (Radha et al., 2009), and 1.93 by that of adsorbing water (Drazin and Castro, 2015). r²SCAN+rVV10's shifts of the outer atoms, against 18 from diffraction on TiO2, Al2O3, MgO and ZnO: 64% off on average (our mark is 40%), and 12 are too large in size; 16 of 18 have the right sign. This missed our marks. A search with twice the effort, from another seed, found a lower form, by over 0.02 J/m², in 0 of 40 bare films that keep their phase. The largest gain was 0.00 J/m², or 0% of their mean surface energy. The records give the forms so found, but a film with no such start may have missed as much."], "members": [{"member": "Al2O3", "r²SCAN+rVV10": 2.15, "r²SCAN": 1.919, "PBEsol": 1.854, "LDA": 2.026, "one-shot HSE06": 1.745}, {"member": "Ga2O3", "r²SCAN+rVV10": 1.502, "r²SCAN": 1.262, "PBEsol": 1.109, "LDA": 1.294, "one-shot HSE06": 1.065}], "agreement": {"margin": 0.02, "all methods": {"on_each_member's_sign": {"agree": 2, "disagree": 0}, "on_each_pair's_order": {"agree": 1, "disagree": 0}}, "r²SCAN against r²SCAN+rVV10": {"on_each_member's_sign": {"agree": 2, "disagree": 0}, "on_each_pair's_order": {"agree": 1, "disagree": 0}, "mean_difference": -0.235, "mean_absolute_difference_as_percent_of_the_mean_size": 12.9, "mean_absolute_difference_in_changes_between_members_as_percent_of_their_mean_size": 1.4}, "PBEsol against r²SCAN+rVV10": {"on_each_member's_sign": {"agree": 2, "disagree": 0}, "on_each_pair's_order": {"agree": 1, "disagree": 0}, "mean_difference": -0.344, "mean_absolute_difference_as_percent_of_the_mean_size": 18.9, "mean_absolute_difference_in_changes_between_members_as_percent_of_their_mean_size": 15.0}, "LDA against r²SCAN+rVV10": {"on_each_member's_sign": {"agree": 2, "disagree": 0}, "on_each_pair's_order": {"agree": 1, "disagree": 0}, "mean_difference": -0.166, "mean_absolute_difference_as_percent_of_the_mean_size": 9.1, "mean_absolute_difference_in_changes_between_members_as_percent_of_their_mean_size": 13.0}, "one-shot HSE06 against r²SCAN+rVV10": {"on_each_member's_sign": {"agree": 2, "disagree": 0}, "on_each_pair's_order": {"agree": 1, "disagree": 0}, "mean_difference": -0.421, "mean_absolute_difference_as_percent_of_the_mean_size": 23.1, "mean_absolute_difference_in_changes_between_members_as_percent_of_their_mean_size": 4.9}}}, {"quantity": "the film's energy over the compound's usual crystal, in meV per cation", "methods_and_checks": ["Single points, in VASP unless another code is named, on r²SCAN+rVV10 structures that the learned potential PET-MAD searched, at 0 K with static nuclei. One-shot HSE06 is HSE06's energy and levels on r²SCAN+rVV10's orbitals, without self-consistency. r²SCAN+rVV10's bare surface energies, as means over Wulff shapes, against 17 measured on oxides, nearly all by calorimetry on powders: 28% off on average (our mark is 25%), and 7 are too large in size; the changes between them are 79% off (mark 50%), and 37 of 49 go the right way. This missed our marks. The measurements disagree too: monoclinic ZrO2 has 3.45 J/m² by its heat of solution (Radha et al., 2009), and 1.93 by that of adsorbing water (Drazin and Castro, 2015). r²SCAN+rVV10's shifts of the outer atoms, against 18 from diffraction on TiO2, Al2O3, MgO and ZnO: 64% off on average (our mark is 40%), and 12 are too large in size; 16 of 18 have the right sign. This missed our marks. A search with twice the effort, from another seed, found a lower form, by over 0.02 J/m², in 0 of 40 bare films that keep their phase. The largest gain was 0.00 J/m², or 0% of their mean surface energy. The records give the forms so found, but a film with no such start may have missed as much."], "members": [{"member": "Al2O3", "r²SCAN+rVV10": 436.9, "r²SCAN": 390.0, "PBEsol": 376.8, "LDA": 411.8, "one-shot HSE06": 354.7}, {"member": "Ga2O3", "r²SCAN+rVV10": 335.7, "r²SCAN": 311.7, "PBEsol": 273.6, "LDA": 284.1, "one-shot HSE06": 311.4}], "agreement": {"margin": 3.0, "all methods": {"on_each_member's_sign": {"agree": 2, "disagree": 0}, "on_each_pair's_order": {"agree": 1, "disagree": 0}}, "r²SCAN against r²SCAN+rVV10": {"on_each_member's_sign": {"agree": 2, "disagree": 0}, "on_each_pair's_order": {"agree": 1, "disagree": 0}, "mean_difference": -35.4, "mean_absolute_difference_as_percent_of_the_mean_size": 9.2, "mean_absolute_difference_in_changes_between_members_as_percent_of_their_mean_size": 22.6}, "PBEsol against r²SCAN+rVV10": {"on_each_member's_sign": {"agree": 2, "disagree": 0}, "on_each_pair's_order": {"agree": 1, "disagree": 0}, "mean_difference": -61.1, "mean_absolute_difference_as_percent_of_the_mean_size": 15.8, "mean_absolute_difference_in_changes_between_members_as_percent_of_their_mean_size": 2.0}, "LDA against r²SCAN+rVV10": {"on_each_member's_sign": {"agree": 2, "disagree": 0}, "on_each_pair's_order": {"agree": 1, "disagree": 0}, "mean_difference": -38.3, "mean_absolute_difference_as_percent_of_the_mean_size": 9.9, "mean_absolute_difference_in_changes_between_members_as_percent_of_their_mean_size": 26.2}, "one-shot HSE06 against r²SCAN+rVV10": {"on_each_member's_sign": {"agree": 2, "disagree": 0}, "on_each_pair's_order": {"agree": 1, "disagree": 0}, "mean_difference": -53.2, "mean_absolute_difference_as_percent_of_the_mean_size": 13.8, "mean_absolute_difference_in_changes_between_members_as_percent_of_their_mean_size": 57.2}}}, {"quantity": "the film's gap, in eV", "methods_and_checks": ["Single points, in VASP unless another code is named, on r²SCAN+rVV10 structures that the learned potential PET-MAD searched, at 0 K with static nuclei. One-shot HSE06 is HSE06's energy and levels on r²SCAN+rVV10's orbitals, without self-consistency. The crystals' ionisation energies in HSE06, one-shot or self-consistent, against 9 from photoemission on oxides and GaN: 7% off on average (our mark is 10%), and 3 are too large in size; the changes between them are 71% off (mark 50%), and 24 of 27 go the right way. This missed our marks. A search with twice the effort, from another seed, found a lower form, by over 0.02 J/m², in 0 of 40 bare films that keep their phase. The largest gain was 0.00 J/m², or 0% of their mean surface energy. The records give the forms so found, but a film with no such start may have missed as much. One-shot gaps are wider than self-consistent ones by 10% in TiO2, 32% in CeO2, and within 5% of them in our other compounds that had both."], "members": [{"member": "Al2O3", "r²SCAN+rVV10": 5.39, "one-shot HSE06": 6.27}, {"member": "Ga2O3", "r²SCAN+rVV10": 3.51, "one-shot HSE06": 4.63}], "agreement": {"margin": 0.05, "one-shot HSE06 against r²SCAN+rVV10": {"on_each_member's_sign": {"agree": 2, "disagree": 0}, "on_each_pair's_order": {"agree": 1, "disagree": 0}, "mean_difference": 1.0, "mean_absolute_difference_as_percent_of_the_mean_size": 22.5, "mean_absolute_difference_in_changes_between_members_as_percent_of_their_mean_size": 12.8}}}, {"quantity": "the crystal's ionisation energy through the film's faces, as their mean, in eV", "methods_and_checks": ["Single points, in VASP unless another code is named, on r²SCAN+rVV10 structures that the learned potential PET-MAD searched, at 0 K with static nuclei. One-shot HSE06 is HSE06's energy and levels on r²SCAN+rVV10's orbitals, without self-consistency. The crystals' ionisation energies in HSE06, one-shot or self-consistent, against 9 from photoemission on oxides and GaN: 7% off on average (our mark is 10%), and 3 are too large in size; the changes between them are 71% off (mark 50%), and 24 of 27 go the right way. This missed our marks. A search with twice the effort, from another seed, found a lower form, by over 0.02 J/m², in 0 of 40 bare films that keep their phase. The largest gain was 0.00 J/m², or 0% of their mean surface energy. The records give the forms so found, but a film with no such start may have missed as much. One-shot gaps are wider than self-consistent ones by 10% in TiO2, 32% in CeO2, and within 5% of them in our other compounds that had both."], "members": [{"member": "Al2O3", "r²SCAN+rVV10": 6.79, "one-shot HSE06": 7.6}, {"member": "Ga2O3", "r²SCAN+rVV10": 7.24, "one-shot HSE06": 8.03}], "agreement": {"margin": 0.05, "one-shot HSE06 against r²SCAN+rVV10": {"on_each_member's_sign": {"agree": 2, "disagree": 0}, "on_each_pair's_order": {"agree": 1, "disagree": 0}, "mean_difference": 0.8, "mean_absolute_difference_as_percent_of_the_mean_size": 11.4, "mean_absolute_difference_in_changes_between_members_as_percent_of_their_mean_size": 4.4}}}, {"quantity": "the mean surface stress, in N/m", "methods_and_checks": ["Single points, in VASP unless another code is named, on r²SCAN+rVV10 structures that the learned potential PET-MAD searched, at 0 K with static nuclei. One-shot HSE06 is HSE06's energy and levels on r²SCAN+rVV10's orbitals, without self-consistency. It hasn't been checked against measurements. A search with twice the effort, from another seed, found a lower form, by over 0.02 J/m², in 0 of 40 bare films that keep their phase. The largest gain was 0.00 J/m², or 0% of their mean surface energy. The records give the forms so found, but a film with no such start may have missed as much."], "members": [{"member": "Al2O3", "r²SCAN+rVV10": -4.46}, {"member": "Ga2O3", "r²SCAN+rVV10": -2.91}]}]}